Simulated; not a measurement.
{"fragment": "cyclo[CH2CH2CH2CH2CH2]", "formula": "C5H10", "face": "tetragonal MoSi₂(112)", "about": "Part of a network of reactions for the thermal atomic layer deposition of MoSi2 on itself. The slab was cut from the crystal at rev-vdW-DF2's lattice (a = 3.215, c = 7.867 Å), and is 8.3 Å thick, with its lowest 57% of atoms held and Si outermost. In rev-vdW-DF2 it had the lowest surface energy of 19 endings of 9 low-index faces that aren't polar, each in its smallest cell, at chemical potentials midway between those of the film's equilibria with its two neighbouring solids. In rev-vdW-DF2's tests of this slab with Cl, CO and an adatom, a finer k-mesh than the energies' moved an energy of adsorption by up to 0.02 eV (1.8%), a wider cell (where the site was the same) by 0.03 eV (2.3%), and more held layers by 0.09 eV (7.4%), where the percentages are of those energies' mean size. Its outer atoms shift off their symmetric places, in patterns that lie within 0.02 eV a cell of one another. The film is taken to be this form of the crystal, though it may grow in another, or be amorphous.", "method": "Plane-wave PAW DFT. rev-vdW-DF2 made the structures and vibrations, from starts that learned potentials proposed, and r²SCAN+rVV10, optB88-vdW and RPBE are single points on those structures. optB88-vdW is close kin to rev-vdW-DF2, so their agreement shows little, and RPBE has no dispersion, so it binds large fragments too weakly. A star marks what is adsorbed. Each fragment is alone in its cell on a clean face, where a film that grows is crowded and rough. Energies are electronic, with no zero-point energy unless they say so. The slab is Mo24Si60, with its lowest 48 atoms held, in a cell of 1.24 nm² by 27.5 Å, with a dipole correction. Its k-mesh is 2×2 shifted for structures and 3×3 for energies, which are extrapolated from a Gaussian smearing of 0.2 eV. Each energy had a search for lower electronic states. rev-vdW-DF2's also tested for a magnet, and the other methods have spin only where it found one. Free molecules and solids were relaxed in rev-vdW-DF2 too, in cells and meshes of their own, and each method has one cutoff for them and the slab. Atoms count as bonded within 1.22 times the sum of their covalent radii plus 0.1 Å, and hollows of different stacking aren't told apart. Wavenumbers are with the slab held still, so by the reduced mass the stretch of a bond to one of its atoms is too low, by up to about half where that atom is much the lighter.", "search": "The learned potential PET-MAD relaxed 112 starts, which were made by docking it at random sites. It then tried 96 changes to the lowest. Another learned potential relaxed 144 more starts. DFT relaxed 5 of the proposed structures.", "known_errors": ["Against 9 binding energies of H, O and small molecules on Ru, Rh and Ir, derived from measurements, the mean absolute error was 0.33 eV (29% of the mean size) in rev-vdW-DF2, 0.49 (43%) in r²SCAN+rVV10, 0.33 (29%) in optB88-vdW and 0.29 (25%) in RPBE. In rev-vdW-DF2, all of them were too strong. RPBE's error is mostly that of NH₃ and two alkanes, which it binds too weakly or not at all. In rev-vdW-DF2, 7 differences between them of over 0.2 eV (0.61 on average) were 25% off, and 100% had the right sign. So rev-vdW-DF2 missed our pass mark (0.2 eV and 25%, with differences under 50% off and 85% right in sign). Trends between faces are barely tested. No measured case had a halogen, a precursor or a large ligand, or was on Mo or a compound.", "A random 75 early fragments were searched again, about three times as hard and from another seed. In rev-vdW-DF2 that found a state over 0.1 eV lower (3% of a mean formation energy) in 6 of them, by at most 0.8 eV. The larger ones among them had had about 50 to 65 starts on PET-MAD, where later ones have 112."], "adsorption_energy_eV": {"reaction": "cyclo[CH2CH2CH2CH2CH2](g) → cyclo[CH2CH2CH2CH2CH2]*", "rev-vdW-DF2": -0.43, "r²SCAN+rVV10": -0.44, "optB88-vdW": -0.52, "RPBE": 0.22, "range": "0.74 eV, 184% of their mean size (0.09 eV without RPBE)", "signs": "differ, but only by RPBE's"}, "formation_energy_eV": {"reaction": "5 CH4(g) → cyclo[CH2CH2CH2CH2CH2]* + 5 H2(g)", "rev-vdW-DF2": 3.03, "r²SCAN+rVV10": 3.49, "optB88-vdW": 2.96, "RPBE": 4.32, "range": "1.36 eV, 39% of their mean size (0.53 eV without RPBE)", "signs": "agree"}, "desorption": {"about": "Whole, by detailed balance with an ideal gas, assuming that every collision sticks with no barrier, on 15 sites a nm². It may react sooner. The adsorbate's atoms vibrate harmonically on a rigid slab, with imaginary modes and those under 50 cm⁻¹ raised to that, which understates the entropy of what is loosely bound.", "°C": [200, 300, 400], "rev-vdW-DF2_zero_point_change_on_adsorbing_eV": 0.0, "free_energy_of_adsorption_at_10_Pa_eV": {"rev-vdW-DF2": [0.72, 0.94, 1.17], "r²SCAN+rVV10": [0.71, 0.94, 1.16], "optB88-vdW": [0.63, 0.85, 1.08]}, "log10_rate_constant_per_s": {"rev-vdW-DF2": [11.6, 12.2, 12.7], "r²SCAN+rVV10": [11.5, 12.2, 12.6], "optB88-vdW": [10.6, 11.4, 12.0], "range": [1.0, 0.8, 0.7]}, "unbound_at_this_structure_or_too_weakly_bound_for_a_rate_in": ["RPBE"]}, "in_rev-vdW-DF2": {"bonded": "no bond to the slab", "bonds_to_the_slab_Å": "none, and the nearest contact is 2.79 Å", "own_bonds_Å": {"C1–C4": 1.53, "C4–C7": 1.54, "C7–C10": 1.55, "C1–C13": 1.53, "C10–C13": 1.54}, "bader_charge_e": -0.05, "bader_charges_e": {"C1": 0.03, "C4": 0.04, "C7": 0.03, "C10": 0.03, "C13": 0.04}, "work_function_eV": {"clean": 4.58, "with_it": 4.46}, "largest_move_of_a_slab_atom_Å": 0.02, "wavenumbers_cm-1": "18 28 40 63 65 79 90 265 534 602 736 795 843 870 884 893 937 968 1015 1029 1134 1161 1176 1192 1235 1260 1268 1285 1296 1301 1423 1428 1433 1435 1455 2894 2896 2913 2927 2932 2965 2968 2975 2978 2995", "structure_Å": "C1 0.00 0.00 2.91; H2 -1.00 -0.38 3.17; H3 0.08 -0.03 1.81; C4 0.27 1.42 3.41; H5 -0.06 1.51 4.46; H6 -0.26 2.19 2.84; C7 1.81 1.56 3.33; H8 2.09 2.00 2.35; H9 2.20 2.24 4.10; C10 2.37 0.12 3.45; H11 3.03 0.00 4.33; H12 2.98 -0.13 2.57; C13 1.14 -0.82 3.53; H14 1.31 -1.78 3.02; H15 0.90 -1.04 4.58"}, "run_times": ["a search for a fragment's poses with the learned potential PET-MAD (99 atoms): 824 s on 16 vCPUs (Intel Xeon).", "relaxations with a learned potential, and not DFT (99 atoms): 24 s on one shared H100.", "rev-vdW-DF2 relaxation of a slab, 6 runs (84 to 99 atoms): 23 to 282 s each on 16 vCPUs (AMD EPYC).", "rev-vdW-DF2 single point on a slab, with a search for lower electronic states, 3 runs (84 to 99 atoms): 18 to 360 s each on 16 vCPUs (AMD EPYC, Intel Xeon).", "r²SCAN+rVV10 single point on a slab, with a search for lower electronic states, 2 runs (84 to 99 atoms): 123 to 196 s each on 16 vCPUs (AMD EPYC).", "optB88-vdW single point on a slab, with a search for lower electronic states, 2 runs (84 to 99 atoms): 34 to 48 s each on 16 vCPUs (AMD EPYC).", "RPBE single point on a slab, with a search for lower electronic states, 2 runs (84 to 99 atoms): 23 to 107 s each on 16 vCPUs (AMD EPYC, Intel Xeon).", "rev-vdW-DF2 force constants of an adsorbate by finite differences in the DFT code, 3 runs (99 atoms): 315 to 1,326 s each on 16 vCPUs (AMD EPYC, Intel Xeon)."]}